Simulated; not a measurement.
{"formula": "Ag7PS6", "space_group": "P2_13", "property": "surface energy and band edges", "of": {"face": "(1 1 0)", "termination": "AgS2, with 2 Ag at 0.24 Å beneath it as cut"}, "method": {"name": "r²SCAN on a slab", "program": "dft"}, "notes": ["The slab is bare and stoichiometric. A learned potential (PET-OMat) chose its cut and starting positions, from which r²SCAN relaxed it.", "The remaining notes are on the crystal's structure and ground state.", "r²SCAN puts Cu's and Ag's filled d levels too high, so such a compound's gap is typically 0.6 to 1.1 eV too narrow, and can close."], "caution": "Some of these results are doubtful; see the notes after them.", "values": {"surface_energy_J_per_m2": null, "ionisation_energy_eV": null, "electron_affinity_eV": null}, "structure": {"cell": {"a": 10.433}, "sites": [["Ag", "4a", 0.0983, 0.0983, 0.0983], ["Ag", "12b", 0.016, 0.3499, 0.3226], ["Ag", "12b", 0.0265, 0.762, 0.7608], ["P", "4a", 0.4982, 0.4982, 0.4982], ["S", "4a", 0.2317, 0.2317, 0.2317], ["S", "4a", 0.6132, 0.6132, 0.6132], ["S", "4a", 0.9655, 0.9655, 0.9655], ["S", "12b", 0.1065, 0.6219, 0.1153]], "relaxed_in": "r²SCAN", "starting_structure": "a calculated one from the Materials Project", "slab": {"atoms": 112, "thickness_A": 14.8, "surface_cell": {"a": 10.43, "b": 14.75, "gamma": 90.0}}}, "ground_state": {"method": "r²SCAN", "program": "dft", "energy_above_hull_meV_per_atom": 0, "magnetic_order": "none"}, "notes_on_the_results": {"notes": ["More than 3.5 Å below the face, neighbouring atoms move 0.7 Å against each other as the slab relaxes, so it may no longer be a piece of this crystal. So its figures are unreliable, and none is given as a value.", "The cut breaks 10.4 Ag–S (2.41 to 2.78 Å) bonds per nm², besides 2.6 Ag–Ag (2.95 to 2.99 Å) and 1.3 Ag–S (3.08 Å) contacts, for the two new faces together."], "on_the_method": {"known_error": "None applies, since it gives no value."}}, "run_times": {"this_property": ["The learned potential PET-OMat, first guess at the structure, which DFT may not use (56 atoms): 18 s on 4 vCPUs (AMD EPYC).", "The learned potential PET-OMat, screening and relaxations of candidate slabs, 4 runs: from 3.5 min (at most 128 atoms, 1 face) to 7.0 min (at most 200 atoms, 4 faces) on 16 vCPUs, summing to 19 min.", "r²SCAN relaxation in a fixed cell, 9 runs (4 k-points, cell with vacuum): from 78 s (56 atoms, 6 steps) to 7.4 min (112 atoms, 12 steps) on 16 vCPUs (Intel Xeon), summing to 36 min.", "r²SCAN single point, 16 runs: from 17 s (56 atoms, 4 k-points, cell with vacuum) to 10 min (56 atoms, 176 k-points) on 16 vCPUs, summing to 37 min.", "r²SCAN single point, 3 runs (56 atoms): from 66 s (16 k-points) to 2.1 min (12 k-points) on 4 vCPUs (Intel Xeon), summing to 5.0 min.", "r²SCAN single point with band energies, 5 runs: from 58 s (56 atoms, 3×3×3 k-mesh, bands at 1 k-point) to 18 min (168 atoms, 4 k-points, bands at 12 k-points, cell with vacuum) on 16 vCPUs (Intel Xeon), summing to 37 min.", "r²SCAN single point with band energies (56 atoms, 2×2×2 k-mesh, bands at 1 k-point): 57 s on 4 vCPUs (Intel Xeon).", "HSE06 single point with band energies (56 atoms, 4 k-points, bands at 2 k-points): 1.7 min on 32 vCPUs (Intel Xeon).", "HSE06 single point, 3 runs (cell with vacuum): from 3.9 min (112 atoms, 1 k-point) to 8.8 min (112 atoms, 2 k-points) on 16 vCPUs (Intel Xeon), summing to 17 min.", "Together these used 40 vCPU-hours.", "These runs were for 6 cuts of its faces together."]}}